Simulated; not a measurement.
{"formula": "LiInTe2", "space_group": "I-42d", "property": "a calculation that gave no result", "of": "relaxed structure and ground state", "method": {"name": "HSE06", "program": "VASP 6.6.1", "in_general": "The crystal is relaxed with density functional theory in VASP, a plane-wave PAW code, using HSE06, a hybrid functional with a quarter of exact exchange at short range, with spin. DFT starts from a learned potential's guess (PET-MAD or PET-OMat) where that lies near the starting structure, and from the starting structure too where the guess goes far. A few collinear magnetic orders are tried wherever a moment survives, and the relaxation keeps the starting symmetry unless such an order lowers it. All this is at 0 K, for perfectly ordered crystals, without zero-point energy, spin–orbit coupling, a Hubbard U or long-range dispersion forces. VASP gives the energies, forces and stresses, and our own optimiser moves the atoms and the cell, with the stress corrected for the finite cutoff."}, "notes": ["Its times may leave out other runs that it had begun."], "structure": {"relaxed_in": null, "starting_structure": "a calculated one from the Materials Project", "before_relaxation": {"space_group": "I-42d", "cell": {"a": 6.487, "c": 12.648}, "sites": [["Li", "4a", 0, 0, 0], ["In", "4b", 0, 0, 0.5], ["Te", "8d", 0.2435, 0.25, 0.125]]}}, "notes_on_the_results": {"notes": ["The electrons did not reach self-consistency."]}, "run_times": {"this_calculation": ["VASP, r²SCAN single point, 2 runs (8 atoms): 93 s (16 k-points, spin-polarised, light settings) and 2.9 min (75 k-points) on 4 vCPUs (AMD EPYC).", "The learned potential PET-OMat, finite-difference Hessian to precondition DFT's relaxation, 2 runs (8 atoms): 10 to 16 s each on 4 vCPUs (Intel Xeon).", "VASP, r²SCAN relaxation (8 atoms, 16 k-points, 3 steps): 3.9 min on 16 vCPUs (AMD EPYC).", "VASP, HSE06 relaxation, with its SCF unconverged (8 atoms, 16 k-points): 2.4 h on 16 vCPUs (AMD EPYC).", "VASP, check of an input that wasn't run, unfinished: 2 s on 16 vCPUs (AMD EPYC).", "Together these used 39 vCPU-hours."]}}